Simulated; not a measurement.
{"material": "amorphous Zn₆₀Al₄₀ oxide", "nominal_atomic_percent": {"Al": 18.18, "O": 54.55, "Zn": 27.27}, "how_its_cells_were_made": "The learned potential PET-MAD-S 1.6 cooled 6 melts of about 99 atoms (starting temperature 2900 to 3300 K) at 66 to 190 K/ps, with its pressure corrected to DFT's, to 45% of their starting temperature, and then to 300 K in a few ps. VASP, in r²SCAN+rVV10 without spin, then relaxed each glass's atoms and volume at 0 K. Springs kept the hot anions from pairing. So fast a quench leaves more disorder than a real glass has, and the composition may really crystallise or unmix.", "cell": "Number 4 of 6. One cell's values scatter about the glass's.", "atoms_in_the_cell": {"Al": 18, "O": 54, "Zn": 27}, "structure": {"method": "A learned potential's quench, last relaxed in r²SCAN+rVV10 by our DFT code.", "cubic_cell_side_angstrom": 10.516, "positions_angstrom": {"Al": [[9.23, 7.12, 0.49], [8.79, 10.28, 7.78], [0.16, 8.96, 5.58], [8.6, 3.08, 7.11], [5.85, 2.83, 7.54], [2.08, 4.42, 1.04], [1.15, 2.98, 7.71], [4.99, 2.64, 0.93], [4.32, 7.06, 6.24], [10.17, 10.18, 0.1], [3.06, 5.86, 3.52], [3.3, 2.52, 3.23], [7.05, 5.97, 6.65], [4.54, 5.88, 0.88], [1.89, 1.14, 5.03], [9.79, 4.38, 1.38], [3.64, 7.91, 9.35], [3.8, 1.78, 8.64]], "O": [[3.0, 2.95, 1.41], [9.38, 10.01, 6.13], [5.58, 5.9, 5.63], [7.08, 8.01, 3.2], [9.7, 6.08, 1.81], [3.09, 5.39, 0.01], [6.18, 2.88, 5.84], [3.72, 9.85, 2.21], [6.31, 9.99, 1.3], [6.52, 6.19, 8.27], [1.74, 5.13, 2.56], [2.17, 7.62, 2.83], [2.02, 8.11, 9.95], [4.21, 9.53, 9.07], [10.07, 9.77, 8.92], [9.13, 2.48, 5.45], [1.66, 4.72, 7.81], [10.01, 3.37, 8.16], [8.44, 4.2, 0.26], [1.33, 2.34, 6.12], [3.01, 6.62, 5.16], [6.57, 0.09, 4.59], [9.89, 6.7, 9.43], [0.52, 7.67, 6.74], [1.45, 1.98, 3.48], [8.97, 0.32, 3.04], [3.58, 1.28, 4.63], [4.98, 2.11, 2.64], [8.29, 4.77, 6.29], [4.37, 3.44, 8.25], [4.57, 6.19, 2.61], [2.06, 1.93, 8.8], [9.56, 8.77, 1.01], [6.74, 2.17, 0.7], [1.17, 0.07, 0.95], [7.2, 3.52, 8.36], [3.71, 6.87, 7.9], [5.5, 4.41, 0.59], [4.24, 1.47, 10.31], [5.01, 8.66, 6.05], [5.05, 1.16, 7.53], [7.31, 9.42, 8.2], [3.52, 4.1, 4.04], [7.49, 7.0, 0.25], [9.33, 1.17, 0.43], [1.56, 9.93, 5.08], [0.29, 5.33, 4.9], [9.58, 3.34, 2.77], [4.81, 7.43, 0.12], [6.87, 4.53, 3.44], [10.06, 8.03, 4.21], [7.83, 7.4, 6.01], [8.3, 1.42, 7.86], [0.6, 3.99, 0.28]], "Zn": [[6.28, 6.35, 3.62], [2.15, 1.53, 0.27], [7.24, 7.78, 9.01], [2.15, 8.78, 1.25], [10.38, 1.48, 2.32], [5.38, 0.17, 2.95], [5.26, 1.16, 5.49], [0.57, 8.07, 8.66], [8.24, 2.32, 9.73], [9.46, 6.52, 5.6], [8.89, 8.86, 2.92], [10.51, 4.97, 9.11], [6.78, 8.74, 5.11], [8.3, 3.85, 4.43], [6.99, 5.01, 9.71], [5.49, 9.72, 7.64], [1.55, 5.98, 6.3], [3.41, 5.05, 8.61], [6.34, 8.09, 1.36], [8.46, 0.76, 4.88], [7.74, 0.73, 1.54], [0.48, 6.6, 3.18], [0.4, 3.44, 4.53], [4.67, 10.13, 0.33], [7.17, 3.79, 1.73], [5.29, 4.06, 4.67], [2.78, 9.15, 3.78]]}}, "density": {"method": "The volume that VASP's r²SCAN+rVV10 gave after the learned potential's quench.", "known_error": "It was 4% from the measured density (root mean square) in 45 oxide glasses and dense films.", "g_per_cm3": 4.45}, "thermal_conductivity": {"method": "Calculated by the harmonic theory of Allen and Feldman, in r²SCAN+rVV10 without spin, by our plane-wave PAW DFT code. That relaxed the cell's atoms again at its volume, to 0.003 eV/Å, and found its force constants by perturbation theory, at 500 eV and Γ. They were interpolated to 4×4×4 wavevectors, with the long-ranged forces of the Born charges. A mode's diffusivity sums its couplings to the others by the heat flux, and we gave that sum's delta function a Gaussian's standard deviation of 1.2 meV, which is four spacings of the lower half of the modes. The modes have Bose–Einstein statistics, and the structure is frozen at every temperature. Anharmonicity, the long free paths of sound waves, any electrons' heat and a film's interfaces are left out.", "known_error": "It usually reads low, and it failed its check on films. For about 55 bulk oxide glasses at room temperature, it gave a median 0.8 of the measured value, and 0.65 to 1.1 for eight in ten. About a quarter of those were measured as diffusivities, which we multiplied by our own heat capacities. For 19 oxide and nitride films the median was 0.8 too, but that range was 0.5 to 1.6, and it predicted the changes between one laboratory's films no better than assuming none. In–Zn and In–Ga–Zn oxides read 0.45 to 0.75, and no oxide of Hf or Zr could be checked. Other temperatures are nearly unchecked, and the cold values can be much lower still, as Si₃N₄'s was at 100 K.", "at_300_k_w_per_m_k": 0.842, "along_x_y_and_z_at_300_k_w_per_m_k": [0.823, 0.855, 0.849], "by_temperature_w_per_m_k": {"100 K": 0.443, "150 K": 0.6, "200 K": 0.709, "250 K": 0.787, "300 K": 0.842, "400 K": 0.913, "500 K": 0.953, "600 K": 0.978}}, "dielectric_response": {"method": "Perturbation theory in r²SCAN+rVV10 by our DFT code, on a shifted 2×2×2 mesh, with the ions' part from the harmonic modes at Γ. One soft mode can dominate that part in a cell.", "known_error": "These weren't themselves checked against measurements. In 356 oxide cells both constants were a median 2% above those of a method in VASP, whose static constant erred by about 25% against measured oxides. That one was 1.6 to 1.8 times too high for five of nine films with much La or Zr, and only 0.4 to 0.6 of the four highest measured constants, those of Nb₂O₅, SrTa₂O₆, LaLuO₃ and a bismuth borate.", "electronic_dielectric_constant": 3.38, "static_dielectric_constant": 9.98, "mean_born_charges_e": {"Al": 2.68, "O": -1.92, "Zn": 2.06}}, "notes_on_the_results": {"remarks": ["1 of the 6 melts showed Bragg peaks at first, and ended amorphous only when cooled again, faster."]}, "run_times": ["r²SCAN+rVV10 relaxation, perturbation theory with a field and Allen–Feldman sums in our DFT code (99 atoms): 512 s on 16 vCPUs (AMD EPYC)."]}